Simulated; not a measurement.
{"material": "I4₁md TaAs(001) on P-31m Ta₂N(10-10)", "family": "joints between two conductors", "design": {"substrate": "Ta2N", "film": "TaAs", "fit": 1}, "method": "One abrupt interface between two stoichiometric slabs in vacuum, at 0 K, with the film strained to the substrate. Indices are on the axes of each space group's standard setting. Each crystal was relaxed beforehand in r²SCAN+rVV10 in VASP. The learned potential PET-MAD ranked its faces and endings, and with D3 chose the arrangement, and but for magnetic metals and some other magnets set the film's thinning and inner displacements and each slab's far face, which DFT holds as they are. On earlier builds of our DFT code (PAW, 480 eV, dipole correction), r²SCAN+rVV10 first relaxed up to 6 Å on each side of the interface, and the same atoms of each slab alone, for up to three pairs of endings. The reported pair is the one that then had the highest work of separation less the cost of its two cuts, which is the potential's less what the bare slabs gain in DFT. The (001) of TaAs is cut with its metal outermost. Wherever its bare slab's outer plane isn't yet wholly of As, the method starts that slab again with its outer bilayer slid and turned over, so that each Ta lies over an atom of As in the next bilayer, and each As over one of Ta. The film is then joined to the substrate again. PET-MAD, with D3, tries 48 placings of the two relaxed slabs as rigid bodies, and r²SCAN+rVV10 relaxes the best. That cell ends 0.19 J/m² below the first, so it's reported, and its positions from the learned potential are that placing's. In the reported joined cell, TaAs's outer plane is wholly of As. The other bare slab is the search's own, and may not be its lowest.", "check_against_measurements": {"summary": "The works were compared with published values for 30 pairs. The 6 pairs of solid elements, whose values rest on estimated surface energies, were 0.27 J/m² off (root mean square), but the 24 of a metal on a carbide, nitride or boride, mostly measured as liquid drops and then raised by 28% (the median by which the solid metals' calculated surface energies exceed their liquids' measured surface tensions), were 1.3 J/m² too high on average, and their differences hardly beat predicting none (1.15 against 1.26 J/m²). The work functions of 41 faces, nearly all of elements, were 0.31 eV off, and 0.11 eV too low on average. Works between other compounds, and the distance, are unchecked. About a fifth of the library was added after this comparison: most of its magnets, ordered alloys and semimetals, every crystal of over 24 atoms, and those with Pr, Nd or a noble gas.", "properties": {"work of separation": {"bar": "missed, with an error in a change of 1.18 J/m², against a bar of 0.45 and 1.44 for predicting no change", "least_change_taken_as_resolved": "1.45 J/m²"}, "contact potential": {"bar": "missed, with an error in a change of 0.41 eV, against a bar of 0.30 and 0.82 for predicting no change", "least_change_taken_as_resolved": "0.45 eV"}}}, "warnings": ["Nothing tests how far the two crystals would react in time, or whether this interface could be grown. Other faces, endings or oxygen contents can give very different values."], "caution": "Some of these results are doubtful; see the notes after them.", "substrate": {"formula": "Ta2N", "space_group": "P-31m", "lattice_lengths_A": [5.279, 5.279, 4.923], "face": "(10-10)", "cells_in_the_ending": 1, "outer_planes_before_relaxing": "Ta₂N, Ta₂N at 1.5 Å", "on_the_relaxed_bare_face": "each element's outermost atom lies at a depth of 0.0 Å for N and 0.1 Å for Ta", "bare_work_function_eV": 4.27}, "film": {"formula": "TaAs", "space_group": "I4_1md", "lattice_lengths_A": [3.437, 3.437, 11.67], "face": "(001)", "cells_in_the_ending": 1, "outer_planes_before_relaxing": "Ta, As at 1.0 Å, Ta at 2.9 Å", "on_the_relaxed_bare_face": "each element's outermost atom lies at a depth of 0.0 Å for As and 1.1 Å for Ta", "note": "The lattice lengths are the unstrained crystal's, and the bare levels the strained film's.", "bare_work_function_eV": 4.26}, "fit": "9 cells of TaAs(001) on 4 of Ta₂N(10-10), with [100] along [0001], in 104.0 Å² and 180 atoms; the film is strained by +2.4% and −4.5% in the plane and +1.1% along its normal", "values": {"work_of_separation_J_per_m2": 2.48, "shortest_distance_across_A": 2.49, "contact_potential_eV": -0.01}, "standard_errors": {}, "definitions": {"work_of_separation_J_per_m2": "The energy to part the interface into two relaxed slabs, with the film still strained.", "shortest_distance_across_A": "The shortest distance between an atom of the substrate and one of the film.", "contact_potential_eV": "The film's work function less the substrate's, on the bare faces that join."}, "search": ["the learned potential PET-MAD, with D3's dispersion, relaxed 32 placings, and has a work of separation of 4.65 J/m² for the first joined cell, against its own bare slabs", "Ta₂N ends, before relaxing and in one cell of its face, in Ta₂N, Ta₂N at 1.5 Å", "TaAs ends, before relaxing and in one cell of its face, in Ta, As at 1.0 Å, Ta at 2.9 Å"], "other_endings": [], "bonding": "shortest distance across 2.49 Å (As–Ta, the film's atom first); contacts within 1.17 times their covalent radii and 0.7 Å of both atoms' shortest: As–Ta 14.4 per nm² at 2.49–3.16 Å, Ta–Ta 2.9 per nm² at 3.11–3.31 Å", "structure": {"cell_A": [[9.846, 0.0, 0.0], [0.0, 10.558, 0.0], [0.0, 0.0, 38.4]], "symbols": "Ta Ta N Ta Ta N Ta Ta N Ta Ta N Ta Ta N Ta Ta N Ta Ta N Ta Ta N Ta Ta N Ta Ta N Ta Ta N Ta Ta N Ta Ta N Ta Ta N Ta Ta N Ta Ta N Ta Ta N Ta Ta N Ta Ta N Ta Ta N Ta Ta N Ta Ta N Ta Ta N Ta Ta N Ta Ta N Ta Ta N Ta Ta N Ta Ta N Ta Ta N Ta Ta N Ta Ta N Ta Ta N Ta Ta N Ta Ta N Ta Ta N Ta Ta N As Ta As Ta As Ta As Ta As Ta As Ta As Ta As Ta As Ta As Ta As Ta As Ta As Ta As Ta As Ta As Ta As Ta As Ta As Ta As Ta As Ta As Ta As Ta As Ta As Ta As Ta As Ta As Ta As Ta As Ta As Ta As Ta As Ta As Ta As Ta As Ta", "substrate_atoms": 108, "positions_from_the_learned_potential_A": [[1.42, 4.35, 7.27], [3.49, 0.93, 7.28], [2.46, 2.64, 7.12], [3.71, 3.54, 8.65], [1.21, 1.74, 8.65], [9.85, 5.28, 8.58], [3.71, 0.86, 10.18], [1.21, 4.42, 10.18], [2.46, 2.64, 10.18], [1.22, 1.77, 11.71], [3.7, 3.51, 11.71], [2.46, 5.28, 11.71], [3.71, 0.88, 13.23], [1.21, 4.4, 13.23], [0.0, 2.64, 13.23], [3.71, 3.51, 14.76], [1.22, 1.77, 14.76], [2.46, 10.56, 14.75], [1.22, 4.41, 16.3], [3.7, 0.87, 16.3], [2.46, 2.64, 16.27], [3.72, 3.53, 17.83], [1.2, 1.75, 17.83], [9.85, 10.56, 17.88], [3.53, 0.96, 19.17], [1.39, 4.32, 19.17], [2.46, 2.64, 19.29], [1.42, 9.63, 7.27], [3.49, 6.21, 7.28], [2.46, 7.92, 7.12], [3.71, 8.82, 8.65], [1.21, 7.02, 8.65], [9.85, 0.0, 8.58], [3.71, 6.14, 10.18], [1.21, 9.7, 10.18], [2.46, 7.92, 10.18], [1.22, 7.05, 11.71], [3.7, 8.79, 11.71], [2.46, 10.56, 11.71], [3.71, 6.16, 13.23], [1.21, 9.68, 13.23], [0.0, 7.92, 13.23], [3.71, 8.79, 14.76], [1.22, 7.05, 14.76], [2.46, 5.28, 14.75], [1.22, 9.69, 16.3], [3.7, 6.15, 16.3], [2.46, 7.92, 16.27], [3.72, 8.81, 17.83], [1.2, 7.03, 17.83], [9.85, 5.28, 17.88], [3.53, 6.24, 19.17], [1.39, 9.6, 19.17], [2.46, 7.92, 19.29], [6.35, 4.35, 7.27], [8.41, 0.93, 7.28], [7.38, 2.64, 7.12], [8.64, 3.54, 8.65], [6.13, 1.74, 8.65], [4.92, 5.28, 8.58], [8.63, 0.86, 10.18], [6.13, 4.42, 10.18], [7.39, 2.64, 10.18], [6.14, 1.77, 11.71], [8.63, 3.51, 11.71], [7.39, 5.28, 11.71], [8.63, 0.88, 13.23], [6.14, 4.4, 13.23], [4.92, 2.64, 13.23], [8.63, 3.51, 14.76], [6.14, 1.77, 14.76], [7.39, 10.56, 14.75], [6.14, 4.41, 16.3], [8.63, 0.87, 16.3], [7.38, 2.64, 16.27], [8.64, 3.53, 17.83], [6.13, 1.75, 17.83], [4.92, 10.56, 17.88], [8.45, 0.96, 19.17], [6.32, 4.32, 19.17], [7.39, 2.64, 19.29], [6.35, 9.63, 7.27], [8.41, 6.21, 7.28], [7.38, 7.92, 7.12], [8.64, 8.82, 8.65], [6.13, 7.02, 8.65], [4.92, 0.0, 8.58], [8.63, 6.14, 10.18], [6.13, 9.7, 10.18], [7.39, 7.92, 10.18], [6.14, 7.05, 11.71], [8.63, 8.79, 11.71], [7.39, 10.56, 11.71], [8.63, 6.16, 13.23], [6.14, 9.68, 13.23], [4.92, 7.92, 13.23], [8.63, 8.79, 14.76], [6.14, 7.05, 14.76], [7.39, 5.28, 14.75], [6.14, 9.69, 16.3], [8.63, 6.15, 16.3], [7.38, 7.92, 16.27], [8.64, 8.81, 17.83], [6.13, 7.03, 17.83], [4.92, 5.28, 17.88], [8.45, 6.24, 19.17], [6.32, 9.6, 19.17], [7.39, 7.92, 19.29], [7.53, 9.48, 31.28], [9.17, 7.73, 30.27], [5.89, 9.49, 28.3], [7.53, 7.73, 27.32], [5.89, 7.73, 25.36], [7.53, 5.97, 24.36], [7.53, 2.45, 21.53], [2.61, 7.73, 22.61], [0.96, 9.48, 31.28], [2.61, 7.73, 30.27], [9.17, 9.49, 28.3], [0.97, 7.73, 27.32], [9.17, 7.73, 25.36], [0.97, 5.97, 24.36], [0.97, 9.49, 21.53], [2.61, 0.69, 22.61], [4.25, 9.48, 31.28], [5.89, 7.73, 30.27], [2.61, 9.49, 28.3], [4.25, 7.73, 27.32], [2.61, 7.73, 25.36], [4.25, 5.97, 24.36], [4.25, 9.49, 21.53], [5.89, 0.69, 22.61], [7.53, 5.96, 31.28], [9.17, 4.21, 30.27], [5.89, 5.97, 28.3], [7.53, 4.21, 27.32], [5.89, 4.21, 25.36], [7.53, 2.45, 24.36], [0.97, 5.97, 21.53], [9.17, 7.73, 22.61], [0.96, 5.96, 31.28], [2.61, 4.21, 30.27], [9.17, 5.97, 28.3], [0.97, 4.21, 27.32], [9.17, 4.21, 25.36], [0.97, 2.45, 24.36], [4.25, 5.97, 21.53], [2.61, 4.21, 22.61], [4.25, 5.96, 31.28], [5.89, 4.21, 30.27], [2.61, 5.97, 28.3], [4.25, 4.21, 27.32], [2.61, 4.21, 25.36], [4.25, 2.45, 24.36], [4.25, 2.45, 21.53], [5.89, 4.21, 22.61], [7.53, 2.45, 31.28], [9.17, 0.69, 30.27], [5.89, 2.45, 28.3], [7.53, 0.69, 27.32], [5.89, 0.69, 25.36], [7.53, 9.49, 24.36], [0.97, 2.45, 21.53], [5.89, 7.73, 22.61], [0.96, 2.45, 31.28], [2.61, 0.69, 30.27], [9.17, 2.45, 28.3], [0.97, 0.69, 27.32], [9.17, 0.69, 25.36], [0.97, 9.49, 24.36], [7.53, 5.97, 21.53], [9.17, 4.21, 22.61], [4.25, 2.45, 31.28], [5.89, 0.69, 30.27], [2.61, 2.45, 28.3], [4.25, 0.69, 27.32], [2.61, 0.69, 25.36], [4.25, 9.49, 24.36], [7.53, 9.49, 21.53], [9.17, 0.69, 22.61]], "relaxed_positions_A": [[1.42, 4.35, 7.27], [3.49, 0.93, 7.28], [2.46, 2.64, 7.12], [3.71, 3.54, 8.65], [1.21, 1.74, 8.65], [9.85, 5.28, 8.58], [3.71, 0.86, 10.18], [1.21, 4.42, 10.18], [2.46, 2.64, 10.18], [1.22, 1.77, 11.71], [3.7, 3.51, 11.71], [2.46, 5.28, 11.71], [3.71, 0.88, 13.23], [1.21, 4.4, 13.23], [0.0, 2.64, 13.23], [3.7, 3.52, 14.75], [1.22, 1.76, 14.74], [2.46, 10.56, 14.76], [1.21, 4.4, 16.3], [3.71, 0.87, 16.29], [2.46, 2.63, 16.27], [3.72, 3.51, 17.8], [1.16, 1.75, 17.78], [9.75, 10.59, 17.94], [3.54, 0.88, 19.32], [1.35, 4.27, 19.4], [2.47, 2.58, 19.11], [1.42, 9.63, 7.27], [3.49, 6.21, 7.28], [2.46, 7.92, 7.12], [3.71, 8.82, 8.65], [1.21, 7.02, 8.65], [9.85, 0.0, 8.58], [3.71, 6.14, 10.18], [1.21, 9.7, 10.18], [2.46, 7.92, 10.18], [1.22, 7.05, 11.71], [3.7, 8.79, 11.71], [2.46, 10.56, 11.71], [3.71, 6.16, 13.23], [1.21, 9.68, 13.23], [0.0, 7.92, 13.23], [3.7, 8.79, 14.75], [1.22, 7.04, 14.74], [2.46, 5.27, 14.76], [1.17, 9.69, 16.25], [3.7, 6.15, 16.3], [2.45, 7.92, 16.27], [3.72, 8.78, 17.79], [1.15, 7.06, 17.78], [9.89, 5.24, 17.91], [3.4, 6.19, 19.34], [1.36, 9.7, 19.2], [2.42, 7.95, 19.16], [6.35, 4.35, 7.27], [8.41, 0.93, 7.28], [7.38, 2.64, 7.12], [8.64, 3.54, 8.65], [6.13, 1.74, 8.65], [4.92, 5.28, 8.58], [8.63, 0.86, 10.18], [6.13, 4.42, 10.18], [7.39, 2.64, 10.18], [6.14, 1.77, 11.71], [8.63, 3.51, 11.71], [7.39, 5.28, 11.71], [8.63, 0.88, 13.23], [6.14, 4.4, 13.23], [4.92, 2.64, 13.23], [8.62, 3.51, 14.75], [6.14, 1.76, 14.75], [7.38, 10.56, 14.76], [6.11, 4.41, 16.31], [8.61, 0.88, 16.31], [7.36, 2.65, 16.29], [8.64, 3.52, 17.82], [6.08, 1.76, 17.81], [4.93, 10.54, 17.92], [8.35, 0.92, 19.43], [6.25, 4.4, 19.37], [7.3, 2.69, 19.13], [6.35, 9.63, 7.27], [8.41, 6.21, 7.28], [7.38, 7.92, 7.12], [8.64, 8.82, 8.65], [6.13, 7.02, 8.65], [4.92, 0.0, 8.58], [8.63, 6.14, 10.18], [6.13, 9.7, 10.18], [7.39, 7.92, 10.18], [6.14, 7.05, 11.71], [8.63, 8.79, 11.71], [7.39, 10.56, 11.71], [8.63, 6.16, 13.23], [6.14, 9.68, 13.23], [4.92, 7.92, 13.23], [8.61, 8.8, 14.74], [6.13, 7.04, 14.75], [7.37, 5.27, 14.76], [6.12, 9.69, 16.3], [8.63, 6.14, 16.26], [7.37, 7.91, 16.27], [8.63, 8.79, 17.79], [6.07, 7.04, 17.79], [4.87, 5.29, 17.96], [8.46, 6.16, 19.18], [6.29, 9.6, 19.35], [7.36, 7.88, 19.13], [7.9, 9.53, 31.16], [9.54, 7.77, 30.15], [6.26, 9.54, 28.18], [7.9, 7.78, 27.2], [6.25, 7.78, 25.23], [7.89, 6.01, 24.28], [7.99, 2.5, 21.53], [3.07, 7.68, 22.5], [1.33, 9.53, 31.16], [2.98, 7.77, 30.15], [9.54, 9.54, 28.18], [1.34, 7.78, 27.2], [9.54, 7.77, 25.25], [1.34, 6.0, 24.24], [1.37, 9.45, 21.67], [3.0, 0.8, 22.38], [4.62, 9.53, 31.16], [6.26, 7.77, 30.15], [2.98, 9.54, 28.18], [4.62, 7.78, 27.2], [2.99, 7.77, 25.23], [4.64, 6.0, 24.23], [4.52, 9.54, 21.27], [6.26, 0.74, 22.38], [7.9, 6.01, 31.16], [9.54, 4.26, 30.15], [6.26, 6.02, 28.18], [7.9, 4.26, 27.2], [6.26, 4.22, 25.23], [7.92, 2.46, 24.27], [1.33, 6.1, 21.3], [9.54, 7.74, 22.55], [1.33, 6.01, 31.16], [2.98, 4.26, 30.15], [9.54, 6.02, 28.18], [1.34, 4.26, 27.2], [9.53, 4.26, 25.24], [1.34, 2.54, 24.23], [4.84, 6.02, 21.41], [3.03, 4.3, 22.39], [4.62, 6.01, 31.16], [6.26, 4.26, 30.15], [2.98, 6.02, 28.18], [4.62, 4.26, 27.2], [2.99, 4.25, 25.22], [4.61, 2.48, 24.19], [4.67, 2.54, 21.22], [6.27, 4.12, 22.48], [7.9, 2.49, 31.16], [9.54, 0.74, 30.15], [6.26, 2.5, 28.18], [7.9, 0.74, 27.2], [6.25, 0.75, 25.22], [7.9, 9.56, 24.26], [1.34, 2.53, 21.45], [6.27, 7.95, 22.51], [1.33, 2.49, 31.16], [2.98, 0.74, 30.15], [9.54, 2.5, 28.18], [1.34, 0.74, 27.2], [9.56, 0.74, 25.24], [1.34, 9.52, 24.31], [7.81, 6.02, 21.59], [9.59, 4.31, 22.47], [4.62, 2.49, 31.16], [6.26, 0.74, 30.15], [2.98, 2.5, 28.18], [4.62, 0.74, 27.2], [2.97, 0.76, 25.21], [4.61, 9.56, 24.21], [8.04, 9.56, 21.39], [9.61, 0.74, 22.48]], "largest_force_eV_per_A": 0.068}, "notes_on_the_results": {"warnings": ["TaAs has few states at its Fermi level, which its faces, strain or doping can therefore move, and it's calculated without spin–orbit coupling.", "The joined cell has rearranged, moving an atom of Ta in TaAs by 2.3 Å, and another search could end elsewhere.", "Alone, the slab of TaAs has rearranged, moving an atom of Ta by 2.1 Å, much as in the joined cell. Its bare levels are that slab's, and the work is measured against it.", "The new slab is one more start, and not a search of the face's reconstructions, and the second joined cell is one more placing. A lower joined cell would have a higher work, and could have another line-up and dipole. The comparison with measurements had each search's own bare slabs and joined cell, so it doesn't test a work that is found this way."]}, "run_times": ["structure search with the learned potential PET-MAD and D3 (180 atoms): 299 s on 16 vCPUs (AMD EPYC).", "r²SCAN+rVV10 relaxation of a slab in our DFT code, 3 runs (72 to 180 atoms): 64 to 922 s each on 16 vCPUs (AMD EPYC, Intel Xeon).", "r²SCAN+rVV10 single point of a slab in our DFT code (180 atoms): 668 s on 60 vCPUs (Intel Xeon).", "r²SCAN+rVV10 single point of a slab in our DFT code, 2 runs (72 to 108 atoms): 67 to 188 s each on 16 vCPUs (AMD EPYC, Intel Xeon).", "r²SCAN+rVV10 single point of a slab in our DFT code, 2 runs (180 atoms): 509 to 754 s each on 60 vCPUs (AMD EPYC).", "r²SCAN+rVV10 single point of a slab in our DFT code (108 atoms): 139 s on 32 vCPUs (AMD EPYC).", "r²SCAN+rVV10 single point of a slab in our DFT code, 2 runs (72 atoms): 106 to 161 s each on 16 vCPUs (AMD EPYC).", "r²SCAN+rVV10 relaxation of a slab in our DFT code (72 atoms): 606 s on 8 vCPUs (Intel Xeon).", "search of a film's placings with the learned potential PET-MAD and D3 (180 atoms): 71 s on 16 vCPUs (Intel Xeon).", "r²SCAN+rVV10 relaxation of a slab in our DFT code (180 atoms): 633 s on 32 vCPUs (AMD EPYC)."]}